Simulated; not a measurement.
{"step": "Sc(MeCp)3* → Sc(MeCp)2* + (MeCp)*", "covered_by": "CH3CH(CH2)CH3*, 5 in the cell, or 2.5 a nm²", "abbreviations": {"CH3CH(CH2)CH3": "isobutyl, C4H9", "MeCp": "methylcyclopentadienyl, C6H7"}, "face": "Al₃Sc(111)", "about": "Part of a network of reactions for the thermal atomic layer deposition of Al3Sc on itself. The slab was cut from the crystal at rev-vdW-DF2's lattice (a = 4.094 Å), and is 7.3 Å thick, with its lowest 50% of atoms held and Al and Sc outermost. In rev-vdW-DF2 it had the lowest surface energy of 9 endings of 5 low-index faces that aren't polar, each in its smallest cell, at chemical potentials midway between those of the film's equilibria with its two neighbouring solids. In rev-vdW-DF2's tests of this slab with Cl, CO and an adatom, a finer k-mesh than the energies' moved an energy of adsorption by up to 0.03 eV (2.3%), a wider cell (where the site was the same) by 0.04 eV (2.8%), and more held layers by 0.11 eV (7.6%), where the percentages are of those energies' mean size.", "method": "Plane-wave PAW DFT in our DFT code. rev-vdW-DF2 made the structures and vibrations, from starts that learned potentials proposed, and r²SCAN+rVV10, optB88-vdW and RPBE are single points on those structures. optB88-vdW is close kin to rev-vdW-DF2, so their agreement shows little. RPBE has no dispersion, so it binds large fragments too weakly, to the slab and to each other. A star marks what is adsorbed. Energies are electronic, with no zero-point energy unless they say so. PET-MAD ran with D3 dispersion. The slab is Al84Sc28, with its lowest 56 atoms held, in a cell of 2.03 nm² by 30 Å, with a dipole correction. Its k-mesh is 2×2 shifted for structures and 2×2 shifted for energies, which are extrapolated from a Gaussian smearing of 0.2 eV. Each energy had a search for lower electronic states. rev-vdW-DF2's also tested for a magnet, and the other methods have spin only where it found one. In a bond or a structure the slab's atoms are marked (s) and the layer's (l), and z is from the slab's highest atom under the layer alone. Atoms count as bonded within 1.22 times the sum of their covalent radii plus 0.1 Å, and hollows of different stacking aren't told apart. Wavenumbers are with the slab held still, so by the reduced mass the stretch of a bond to one of its atoms is too low, by up to about half where that atom is much the lighter. The layer is held still too, so the stretch of a heavy atom's bond to one of its light atoms can be several times too low. The layer's copies are spectators, and whatever the equation names is added to them. Every structure has that same count, which stay whole on the slab but are arranged anew, and its energy is taken against the layer alone, as its own search arranged it, which needn't be the lowest way. What is added can squeeze the spectators into the rest of a small cell, which can cost more than on a wide face at this coverage. Only a metal atom that is added, bare or in a complex, may bond to spectators, and not if one of its ligands is their like. Any other bond to one counts as another species, and so as another step. Whether such a layer would form, or last at a process's temperature, isn't tested here. Each reactant and product is at its lowest found, in a cell of its own with the whole layer. But Sc(MeCp)3* was sought by landing the free molecule, so a lower form may lie behind a barrier. A path may pass through such a form, and the values still count from the given one.", "the_layer_alone_in_rev-vdW-DF2": {"copies_by_their_bonds": {"C to 1 Al and 1 Sc; H to 1 Sc": 5}}, "search": "The learned potential PET-MAD began 32 scans, tried tops in 80 further arrangements of the spectators, and refined the lowest. DFT tried 4 of its lowest paths, and a lower one may exist. Moves between sites, of the spectators too, are taken to be faster than the step.", "known_errors": ["Against 15 barriers of small molecules on Ru, Rh, Ir and NiAl, derived from measurements (three are those of functionals that match molecular beams, one of them RPBE), the mean absolute error was 0.41 eV (46% of the mean size) in rev-vdW-DF2, 0.50 (55%) in r²SCAN+rVV10, 0.35 (39%) in optB88-vdW and 0.16 (18%) in RPBE. On average rev-vdW-DF2 put the 7 from the gas 0.56 eV (77%) too low, the 5 splittings on the surface 0.29 eV (31%) too low and the 3 recombinations 0.28 eV (22%) too high. In rev-vdW-DF2, 29 differences between them of over 0.2 eV (0.87 on average) were 58% off, and 86% had the right sign. So rev-vdW-DF2 missed our pass mark (0.2 eV and 25%, with differences under 50% off and 85% right in sign). RPBE met it. Trends between faces are barely tested. No measured case had a halogen, a precursor or a large ligand, or was on Mo or a silicide.", "In all 26 whole reactions that were checked against tabulated enthalpies (of metal halides, carbonyls and RuO₄), all four methods put the way from the gaseous precursor to the film too far uphill, by a mean 1.6 to 1.9 eV a molecule (47% to 57% of the mean size). Their spread doesn't show this error, and how it's shared among the steps is unknown.", "That check is of clean faces. Among spectators only two values were checked, water's binding among O on Ru and CO's barrier to burning among O on Rh (with 0.44 of a layer, against the measured 0.5), and the mean absolute error was 0.18 eV (20% of the mean size) in rev-vdW-DF2, 0.33 (37%) in r²SCAN+rVV10, 0.18 (21%) in optB88-vdW and 0.27 (30%) in RPBE. These are too few for a pass.", "A lower arrangement may exist. A fragment that is no step's reactant has seldom had such a start.", "Of 161 random states and tops on covered faces, a search twice as long from another seed found one lower by over 0.1 eV for 29 (18%), by 1.12 eV at most, and only a higher one for 25. It found one for 1 of the 2 that had none.", "In 14 random cases with no spin in the narrower cells, VASP's r²SCAN+rVV10 gave the saddles' heights over their two ends within 0.008 eV of this program's on average (1.0% of their mean size), and 0.04 eV at worst."], "outcome": "On the lowest proposed path DFT couldn't converge this step's saddle, so the barrier is only an estimate, which may be too high or too low. The top is no stationary point: DFT relaxed it with its reacting coordinates held where PET-MAD's path was highest, and with springs on any other bond within the adsorbate that was about to part. Its distances from the slab were held too, as a first relaxation slid away from that point or was otherwise unsound. ", "in_rev-vdW-DF2": {"apart": {"Sc(MeCp)3*": "C to 1 Sc (×5)"}, "at_the_top": {"bonds_to_the_slab_Å": {"C35–Al(s)": [2.25], "C37–Sc(s)": [2.55], "H38–Sc(s)": [2.13]}, "own_bonds_Å": {"Sc1–C6": 2.49, "C2–C6": 1.5, "Sc1–C7": 2.46, "C6–C7": 1.42, "Sc1–C9": 2.42, "C7–C9": 1.42, "Sc1–C11": 2.4, "C9–C11": 1.42, "Sc1–C13": 2.45, "C6–C13": 1.43, "C11–C13": 1.42, "Sc1–C19": 2.48, "C15–C19": 1.5, "Sc1–C20": 2.44, "C19–C20": 1.43, "Sc1–C22": 2.42, "C20–C22": 1.42, "Sc1–C24": 2.43, "C22–C24": 1.42, "Sc1–C26": 2.46, "C19–C26": 1.42, "C24–C26": 1.42, "C28–C32": 1.5, "C32–C33": 1.39, "C33–C35": 1.45, "C35–C37": 1.46, "C32–C39": 1.42, "C37–C39": 1.41}, "bader_charge_e": -0.51, "bader_charges_e": {"Sc1": 1.61, "C2": 0.04, "C6": -0.12, "C7": -0.17, "C9": -0.18, "C11": -0.18, "C13": -0.15, "C15": -0.03, "C19": -0.12, "C20": -0.19, "C22": -0.18, "C24": -0.16, "C26": -0.14, "C28": 0.03, "C32": -0.02, "C33": -0.07, "C35": -0.44, "C37": -0.28, "C39": -0.1}, "work_function_eV": {"the_layer_alone": 3.83, "with_it": 3.22}, "wavenumbers_cm-1": "16i 31 47 56 61 65 71 82 94 97 101 115 117 144 156 168 176 185 199 260 265 272 287 316 327 331 342 350 367 421 558 583 595 603 606 610 617 628 629 687 725 745 767 771 773 782 784 820 828 837 839 841 862 874 918 925 931 944 962 964 976 1015 1017 1021 1025 1034 1037 1042 1045 1056 1068 1128 1211 1212 1224 1226 1230 1238 1293 1320 1338 1340 1344 1362 1367 1375 1382 1385 1390 1397 1401 1429 1435 1444 1453 1459 1480 1483 1507 2738 2787 2828 2932 2935 2984 2985 3007 3014 3024 3042 3052 3078 3103 3106 3106 3123 3124 3133 3138 3150", "to_the_nearest_spectators_Å": ["H40–H(l) 2.02", "H17–H(l) 2.05", "H30–H(l) 2.33"]}}, "notes": ["The clean face's top is no saddle.", "In RPBE the reactant lies above the free molecule at this structure, so barriers and rates from that state mean little there."], "doubts": ["The barrier to getting through the layer from the gas has no estimate here, and may be what limits this step."], "run_times": ["a search for a fragment's layers with the learned potential PET-MAD (268 atoms): 8,080 s on 16 vCPUs (Intel Xeon).", "anneals by molecular dynamics, and relaxations with a learned potential, and not DFT (177 atoms): 40 s on one shared H100.", "relaxations with a learned potential, and not DFT (177 atoms): 1 s on one shared H100.", "rev-vdW-DF2 relaxation of a slab in our DFT code, 4 runs (177 atoms): 186 to 305 s each on 16 vCPUs (AMD EPYC, Intel Xeon).", "rev-vdW-DF2 single point on a slab in our DFT code, with a search for lower electronic states, 4 runs (177 to 217 atoms): 55 to 722 s each on 16 vCPUs (AMD EPYC, Intel Xeon).", "a search for a fragment's poses with the learned potential PET-MAD (152 atoms): 3,182 s on 16 vCPUs (AMD EPYC).", "a search for a step's saddles with the learned potential PET-MAD, 2 runs (152 to 217 atoms): 5,410 to 5,645 s each on 16 vCPUs (AMD EPYC).", "a search for a fragment's poses among spectators with the learned potential PET-MAD (217 atoms): 1,281 s on 16 vCPUs (AMD EPYC).", "rev-vdW-DF2 search for a saddle and its ends in our DFT code, with the learned potential PET-MAD choosing the steps, 2 runs (217 atoms): 5,880 to 9,390 s each on 16 vCPUs (AMD EPYC, Intel Xeon).", "r²SCAN+rVV10 single point on a slab in our DFT code, with a search for lower electronic states, 2 runs (177 to 217 atoms): 168 to 535 s each on 16 vCPUs (AMD EPYC, Intel Xeon).", "optB88-vdW single point on a slab in our DFT code, with a search for lower electronic states, 2 runs (177 to 217 atoms): 42 to 172 s each on 16 vCPUs (AMD EPYC, Intel Xeon).", "RPBE single point on a slab in our DFT code, with a search for lower electronic states, 2 runs (177 to 217 atoms): 44 to 67 s each on 16 vCPUs (Intel Xeon).", "rev-vdW-DF2 relaxation of a held top in our DFT code, with the learned potential PET-MAD choosing the steps, 2 runs (217 atoms): 142 to 481 s each on 16 vCPUs (AMD EPYC, Intel Xeon).", "rev-vdW-DF2 force constants of an adsorbate by finite differences in our DFT code, 7 runs (217 atoms): 895 to 3,863 s each on 16 vCPUs (AMD EPYC, Intel Xeon)."]}